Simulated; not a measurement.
{"formula": "BaLa7Mg5Nb3O24", "space_group": "Cm", "property": "spin–orbit splittings at the band edges", "method": {"name": "r²SCAN with spin–orbit coupling", "program": "dft", "known_error": "In our tests on 11 semiconductors with no atom heavier than tellurium, r²SCAN's split-off energies were typically 5% under the measured ones (in Carrier and Wei, arXiv:cond-mat/0403409), while its gaps are usually too narrow, and its spin splittings have had only one test against measurement (Sakano et al., arXiv:1205.3005)."}, "notes": ["The bands, and so the gap, were made self-consistent with spin–orbit coupling, with no atom moved.", "But for a few atoms, the crystal's cell is nearly 4 copies of a smaller one. The smaller cell's bands and phonon branches are folded into this one's zone, so a gap may be direct, or a state or mode lie at Γ, only by that folding.", "The remaining notes are on the crystal's structure and ground state.", "In a wide-gap oxide of Ti, V, Nb, Ta, Mo or W, the gap in r²SCAN is typically 0 to 15% below the measured edge of absorption, by our tests."], "values": {"r²SCAN_gap_without_the_coupling_eV": 3.5, "r²SCAN_gap_with_the_coupling_eV": 3.49, "valence_top_at": "Γ", "conduction_bottom_at": "Γ", "valence_spin_splitting_meV": 0, "valence_spin_splitting_coefficient_α_eV_Å": "under 0.05", "conduction_spin_splitting_meV": 0, "conduction_spin_splitting_coefficient_α_eV_Å": "under 0.05"}, "structure": {"cell": {"a": 18.785, "b": 5.628, "c": 9.786, "beta": 100.27}, "sites": [["Ba", "2a", -0.0017, 0, 0.001], ["La", "2a", 0.1327, 0, 0.3804], ["La", "2a", 0.2544, 0, 0.7349], ["La", "2a", 0.3675, 0, 0.1502], ["La", "2a", 0.4925, 0, 0.5052], ["La", "2a", 0.6233, 0, 0.8862], ["La", "2a", 0.7579, 0, 0.2618], ["La", "2a", 0.8645, 0, 0.6155], ["Mg", "2a", 0.1868, 0, 0.0661], ["Mg", "2a", 0.3121, 0, 0.4425], ["Mg", "2a", 0.4365, 0, 0.8156], ["Mg", "2a", 0.6853, 0, 0.5644], ["Mg", "2a", 0.9385, 0, 0.3187], ["Nb", "2a", 0.0626, 0, 0.6883], ["Nb", "2a", 0.5618, 0, 0.1924], ["Nb", "2a", 0.8113, 0, 0.9421], ["O", "2a", 0.1451, 0, 0.8483], ["O", "2a", 0.2294, 0, 0.2721], ["O", "2a", 0.3956, 0, 0.6105], ["O", "2a", 0.4785, 0, 0.0343], ["O", "2a", 0.6458, 0, 0.3505], ["O", "2a", 0.727, 0, 0.7822], ["O", "2a", 0.8854, 0, 0.108], ["O", "2a", 0.9785, 0, 0.532], ["O", "4b", 0.015, 0.2529, 0.2897], ["O", "4b", 0.0162, 0.2571, 0.7782], ["O", "4b", 0.1109, 0.2433, 0.5895], ["O", "4b", 0.1143, 0.2627, 0.096], ["O", "4b", 0.2594, 0.2509, 0.5398], ["O", "4b", 0.2609, 0.2537, 0.0348], ["O", "4b", 0.3597, 0.2572, 0.8425], ["O", "4b", 0.3648, 0.25, 0.3454]], "relaxed_in": "r²SCAN", "starting_structure": "a calculated one from the Materials Project"}, "ground_state": {"method": "r²SCAN", "program": "dft", "energy_above_hull_meV_per_atom": 19, "magnetic_order": "none"}, "notes_on_the_results": {"notes": ["Without the coupling, neither edge is a threefold level that lies clear of the other bands, so no split-off energy is given.", "Spins at the valence edge: the band's two branches lie within 1 meV of each other. Near Γ they have no splitting that is linear in k, or one with a coefficient under 0.05 eV Å. The fit gives about 0.012, which is too small to be resolved here.", "Spins at the conduction edge: the band's two branches lie within 1 meV of each other. Near Γ they have no splitting that is linear in k, or one with a coefficient under 0.05 eV Å. The fit gives about 0.020, which is too small to be resolved here.", "The remaining notes are on the crystal's structure and ground state.", "Another structure of this formula, one from the Materials Project in space group P1, lies 5 meV per atom below the crystal."]}, "run_times": {"this_property": ["r²SCAN+SOC single point with band energies (40 atoms, 16 k-points, with a search for the band edges over many further k-points): 7.0 min on 16 vCPUs (Intel Xeon)."]}}